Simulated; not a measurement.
{"formula": "NpSe2I12", "space_group": "R-3m", "property": "orbital make-up of the electronic states", "method": {"name": "r²SCAN+rVV10, with Löwdin's projections of the states", "program": "our DFT code", "known_error": "In our tests on 61 crystals, our DFT code and VASP agreed within 0.05 eV on a centre and 1 point on a share nine times in ten, but another choice of orbitals often changes a share by 10 to 60% of itself, and typically moves a centre by 0.1 eV, or by 0.3 for an early metal's d and 0.7 for a metal's p."}, "notes": ["Our DFT code projects the states on free atoms' orbitals, made orthogonal by Löwdin's method, and our own script averages over energy, so counts and shares are approximate.", "A shell's centre is the mean energy of the middle 80% of its filled states, over all its element's atoms, and its marks are the means around their 10% and 90% points. Its count includes its share of the bonds, so a formally empty shell has one too.", "Energies are from the valence-band top, and states are counted down to −12 eV, or −17 for Np 6d, Se 4p and I 5p. A shell may have gaps between its marks, so its centre is a mean and needn't be a level. Weight in a distant band can pull a mark far out, and the centre too.", "In reality the 5f states of Np are much changed by spin–orbit coupling and by correlation, which are left out, so their figures are only a rough guide.", "The shares of the highest filled and the lowest empty state are means over any states that are degenerate with them. Those within 0.3 eV can differ, since a flatter band nearby can outweigh that state.", "The rest of the states lies in shells that aren't named, such as most elements' outer s, or in no orbital, as between the atoms. Most metals' empty p shells aren't projected on, so their neighbours' counts and shares take in part of that weight.", "The d shell of Np is wide enough to take in part of the neighbours' states, so its weight in the filled states can be too high.", "These states are calculated without spin–orbit coupling, which would split I 5p and Se 4p.", "The remaining notes are on the crystal's structure and ground state.", "A partly filled 5f shell has several states in r²SCAN, and a calculation can end in one that is up to 0.1 eV per atom above the lowest, with another gap and another ranking of the magnetic orders.", "The ground state's moments on neptunium are the spins alone, without the orbital moments that spin–orbit coupling brings. The real moments on neptunium, and their order, may be quite different, or they may vanish.", "r²SCAN puts the filled 5f levels of neptunium too high and the empty ones too low, so the real gap may be much wider than r²SCAN's, as it was by 1.5 to 2 eV in our tests of three dioxides.", "r²SCAN+rVV10 can choose the wrong magnetic order, or give one to a crystal that really has none."], "caution": "The crystal's structure or ground state is in some doubt; see the notes after the results.", "values": {"filled_shells": {"Np 6d": {"electrons_per_atom": 2.3, "centre_eV": null, "lower_mark_eV": null, "upper_mark_eV": -1.1}, "Np 5f": {"electrons_per_atom": 4.0, "centre_eV": -0.95, "lower_mark_eV": -1.7, "upper_mark_eV": -0.3}, "Se 4p": {"electrons_per_atom": 3.9, "centre_eV": null, "lower_mark_eV": null, "upper_mark_eV": -0.6}, "I 5p": {"electrons_per_atom": 5.1, "centre_eV": -1.49, "lower_mark_eV": -3.8, "upper_mark_eV": -0.4}}, "shares_within_0.3_eV_of_the_valence_band_top_percent": {"I 5p": 77, "Se 4p": 11, "Np 5f": 9, "the rest": 3}, "shares_within_0.3_eV_of_the_conduction_band_bottom_percent": {"Np 5f": 80, "I 5p": 17, "Se 4p": 2, "the rest": 1}, "shares_of_the_highest_filled_state_percent": {"I 5p": 64, "Se 4p": 18, "Np 5f": 14, "the rest": 4}, "shares_of_the_lowest_empty_state_percent": {"Np 5f": 78, "I 5p": 17, "Se 4p": 3, "the rest": 2}, "other_spins_edge_below_the_valence_band_top_eV": 0.08, "other_spins_edge_above_the_conduction_band_bottom_eV": 0.28, "top_and_bottom_have_opposite_spins": false}, "structure": {"cell": {"a": 13.064, "c": 15.319}, "sites": [["Np", "3a", 0, 0, 0], ["Se", "6c", 0, 0, 0.2913], ["I", "18h", 0.1045, 0.8955, 0.1213], ["I", "18h", 0.104, 0.896, 0.6356]], "relaxed_in": "r²SCAN+rVV10", "starting_structure": "a calculated one, made by putting other elements into a structure from the Materials Project or the Crystallography Open Database and relaxing it with the learned potential PET-OMat"}, "ground_state": {"method": "r²SCAN+rVV10", "program": "our DFT code", "energy_above_hull_meV_per_atom": 49, "magnetic_order": "ferromagnetic", "kind_of_order_is_decided_in_this_method": false}, "notes_on_the_results": {"notes": ["Part of Np 6d lies far down, among the s bands, which pull its lower mark down to −11.8 eV, and can pull its centre too, which comes out at −3.24 eV, so neither is given as a value.", "Part of Se 4p lies far down, among the s bands, which pull its lower mark down to −7.8 eV, and can pull its centre too, which comes out at −3.66 eV, so neither is given as a value.", "The remaining notes are on the crystal's structure and ground state.", "The crystal's relaxation moved far from the starting structure.", "The magnetic order is undecided, since the lowest states are too close to rank with confidence."]}, "run_times": {"this_property": ["Our DFT code, r²SCAN+rVV10 single point with density of states (15 atoms, 4×4×4 k-mesh, 6×6×6 k-mesh for the density of states, spin-polarised): 3.0 min on 16 vCPUs (Intel Xeon)."]}}